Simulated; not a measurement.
{"formula": "Ba6Rh2PtAg", "space_group": "R3", "property": "orbital make-up of the electronic states", "method": {"name": "r²SCAN, with Löwdin's projections of the states", "program": "our DFT code", "known_error": "In our tests on 61 crystals, our DFT code and VASP agreed within 0.05 eV on a centre and 1 point on a share nine times in ten, but another choice of orbitals often changes a share by 10 to 60% of itself, and typically moves a centre by 0.1 eV, or by 0.3 for an early metal's d and 0.7 for a metal's p."}, "notes": ["Our DFT code projects the states on free atoms' orbitals, made orthogonal by Löwdin's method, and our own script averages over energy, so counts and shares are approximate.", "A shell's centre is the mean energy of the middle 80% of its filled states, over all its element's atoms, and its marks are the means around their 10% and 90% points. Its count includes its share of the bonds, so a formally empty shell has one too.", "Energies are from the Fermi level, and states are counted down to −12 eV, or −17 for Ba 5p. A shell may have gaps between its marks, so its centre is a mean and needn't be a level. Weight in a distant band can pull a mark far out, and the centre too.", "Densities of states are of both spins, and are converged to about 5%, except beside narrow peaks and in dips. Those at the Fermi level are averaged over about 0.1 eV, so beside a steep edge they take in its tail.", "The rest of the states lies in shells that aren't named, such as most elements' outer s, or in no orbital, as between the atoms. Most metals' empty p shells aren't projected on, so their neighbours' counts and shares take in part of that weight.", "The empty d shell of Ba is projected on for the shares, and not for the counts.", "The d shell of Ba is wide enough to take in part of the neighbours' states, so its weight at the Fermi level can be too high.", "These states are calculated without spin–orbit coupling, which would split Ba 5p and Pt 5d."], "structure": {"cell": {"a": 7.907, "c": 21.727}, "sites": [["Ba", "9b", -0.0015, 0.3509, 0], ["Ba", "9b", 0.0555, 0.7103, 0.8283], ["Rh", "3a", 0, 0, 0.2591], ["Rh", "3a", 0, 0, 0.7548], ["Pt", "3a", 0, 0, 0.0679], ["Ag", "3a", 0, 0, 0.561]], "relaxed_in": "r²SCAN", "starting_structure": "a calculated one from the Alexandria database"}, "values": {"filled_shells": {"Ba 5p": {"electrons_per_atom": 6.0, "centre_eV": -13.89, "lower_mark_eV": -14.1, "upper_mark_eV": -13.7}, "Rh 4d": {"electrons_per_atom": 9.1, "centre_eV": -1.56, "lower_mark_eV": -1.8, "upper_mark_eV": -1.2}, "Pt 5d": {"electrons_per_atom": 9.5, "centre_eV": -2.84, "lower_mark_eV": -2.9, "upper_mark_eV": -2.6}, "Ag 4d": {"electrons_per_atom": 9.9, "centre_eV": -5.01, "lower_mark_eV": -5.1, "upper_mark_eV": -5.0}}, "states_at_the_fermi_level_per_eV_per_atom": 0.71, "mean_states_per_eV_per_atom_in_ranges_from_the_fermi_level": {"−1.5 to 0 eV": 0.85, "−0.3 to 0 eV": 0.63, "0 to 0.3 eV": 0.67, "0 to 1.5 eV": 0.85}, "shares_at_the_fermi_level_percent": {"Ba 5d": 59, "Rh 4d": 6, "Pt 5d": 1, "the rest": 33}, "states_at_the_fermi_level_per_eV_per_atom_of_its_element": {"Ba 5d": 0.7, "Rh 4d": 0.23, "Pt 5d": 0.074, "Ag 4d": 0.017}}, "ground_state": {"method": "r²SCAN", "program": "our DFT code", "energy_above_hull_meV_per_atom": 77, "magnetic_order": "none"}, "notes_on_the_results": {"notes": ["Within 1.5 eV of the Fermi level the density of states, per eV and atom and averaged over about 0.1 eV, is highest (3.37) at the lower end of that range. Within 1.5 eV of the Fermi level it is lowest (0.19) at −0.60 eV."]}, "run_times": {"this_property": ["Our DFT code, r²SCAN single point with density of states, 2 runs (10 atoms, 6×6×6 k-mesh, 10×10×10 k-mesh for the density of states): 2.2 to 2.3 min each on 16 vCPUs (Intel Xeon).", "Of these, the runs added for the analysis of the shells (methods run: r²SCAN) used 35 vCPU-minutes.", "Of these, the runs added for the analysis of the Fermi level (methods run: r²SCAN) used 37 vCPU-minutes.", "A calculation may also rest on runs that weren't added for it."]}}